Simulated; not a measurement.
{"formula": "Zr3VFe8", "space_group": "R3m", "property": "orbital make-up of the electronic states", "method": {"name": "r²SCAN, with Löwdin's projections of the states", "program": "our DFT code", "known_error": "In our tests on 61 crystals, our DFT code and VASP agreed within 0.05 eV on a centre and 1 point on a share nine times in ten, but another choice of orbitals often changes a share by 10 to 60% of itself, and typically moves a centre by 0.1 eV, or by 0.3 for an early metal's d and 0.7 for a metal's p."}, "notes": ["Our DFT code projects the states on free atoms' orbitals, made orthogonal by Löwdin's method, and our own script averages over energy, so counts and shares are approximate.", "A shell's centre is the mean energy of the middle 80% of its filled states, over all its element's atoms, and its marks are the means around their 10% and 90% points. Its count includes its share of the bonds, so a formally empty shell has one too.", "Energies are from the Fermi level, and states are counted down to −12 eV, or −17 for Zr 4d and V 3d. A shell may have gaps between its marks, so its centre is a mean and needn't be a level. Weight in a distant band can pull a mark far out, and the centre too.", "Densities of states are of both spins, and are converged to about 5%, except beside narrow peaks and in dips. Those at the Fermi level are averaged over about 0.1 eV, so beside a steep edge they take in its tail.", "The rest of the states lies in shells that aren't named, such as most elements' outer s, or in no orbital, as between the atoms. Most metals' empty p shells aren't projected on, so their neighbours' counts and shares take in part of that weight.", "The remaining notes are on the crystal's structure and ground state.", "r²SCAN puts the magnetic metals Cr, Fe and Co too low in energy beside many of their compounds, so one that has been made can seem unstable, most of all where that element is among its competing phases.", "r²SCAN can give a metal moments that are too large, or that the real one lacks, and can choose the wrong order."], "structure": {"cell": {"a": 4.963, "c": 24.284}, "sites": [["Zr", "3a", 0, 0, 0], ["Zr", "3a", 0, 0, 0.1268], ["Zr", "3a", 0, 0, 0.505], ["V", "3a", 0, 0, 0.6282], ["Fe", "3a", 0, 0, 0.3146], ["Fe", "3a", 0, 0, 0.8152], ["Fe", "9b", 0.1666, 0.8334, 0.3973], ["Fe", "9b", 0.1673, 0.8327, 0.8994]], "relaxed_in": "r²SCAN", "starting_structure": "a calculated one, made by putting other elements into a structure from the Materials Project or the Crystallography Open Database and relaxing it with the learned potential PET-OMat"}, "values": {"filled_shells": {"Zr 4d": {"electrons_per_atom": 3.2, "centre_eV": -2.44, "lower_mark_eV": -4.5, "upper_mark_eV": -0.8}, "V 3d": {"electrons_per_atom": 3.8, "centre_eV": -2.09, "lower_mark_eV": -3.8, "upper_mark_eV": -0.6}, "Fe 3d": {"electrons_per_atom": 6.7, "centre_eV": -2.62, "lower_mark_eV": -4.3, "upper_mark_eV": -1.0}}, "states_at_the_fermi_level_per_eV_per_atom": 0.82, "mean_states_per_eV_per_atom_in_ranges_from_the_fermi_level": {"−1.5 to 0 eV": 1.02, "−0.3 to 0 eV": 0.73, "0 to 0.3 eV": 0.78, "0 to 1.5 eV": 1.17}, "shares_at_the_fermi_level_percent": {"Fe 3d": 48, "Zr 4d": 21, "V 3d": 14, "the rest": 16}, "states_at_the_fermi_level_per_eV_per_atom_of_its_element": {"Zr 4d": 0.69, "V 3d": 1.42, "Fe 3d": 0.59}}, "ground_state": {"method": "r²SCAN", "program": "our DFT code", "energy_above_hull_meV_per_atom": 45, "magnetic_order": "ferrimagnetic"}, "notes_on_the_results": {"notes": ["Within 1.5 eV of the Fermi level the density of states, per eV and atom and averaged over about 0.1 eV, is highest (1.84) at −1.30 eV. Within 1.5 eV of the Fermi level it is lowest (0.24) at −0.55 eV."]}, "run_times": {"this_property": ["Our DFT code, r²SCAN single point with density of states (12 atoms, 9×9×9 k-mesh, 16×16×16 k-mesh for the density of states, spin-polarised): 3.5 min on 16 vCPUs (AMD EPYC)."]}}